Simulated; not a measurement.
{"formula": "RbInCrBr6", "space_group": "P312", "property": "effective masses", "method": {"name": "r²SCAN+U+rVV10 without spin–orbit coupling or phonons, as the bare bands' conductivity masses, averaged over each edge's carriers at 300 K", "program": "The DFT code and BoltzTraP2 26.3.1"}, "notes": ["A carrier's mass is the harmonic mean over directions.", "The distance to the next band is the least at one k-point, among the states within 0.1 eV of the edge.", "Spin–orbit coupling on its heavy atoms can change the masses markedly.", "The moments are held in their order, which a real crystal may have lost at 300 K. Another order, even of nearly the same energy, can halve or double a heavy mass.", "Values are capped at 50 mₑ. A heavier mass is only rough, and the interpolation's noise can make it far too light.", "These masses can depend strongly on the U, and with the same U two codes differed by a quarter in one of our tests. Real carriers in such a crystal may hop as small polarons, which are left out.", "The remaining notes are on the crystal's structure and ground state.", "In our tests on five chlorides and bromides, the gap in r²SCAN with a U was up to 1.5 eV too narrow.", "r²SCAN+U+rVV10 can choose the wrong magnetic order, or give one to a crystal that really has none."], "caution": "Some of these results are doubtful; see the notes after them.", "structure": {"cell": {"a": 7.055, "c": 7.238}, "sites": [["Rb", "1a", 0, 0, 0], ["In", "1d", "1/3", "2/3", 0.5], ["Cr", "1f", "2/3", "1/3", 0.5], ["Br", "6l", 0.3847, 0.038, 0.2954]], "relaxed_in": "r²SCAN+U+rVV10 (U = 1 eV on Cr)", "starting_structure": "a calculated one from the Alexandria database"}, "values": {"electron_mass_mₑ": 18, "electron_masses_by_direction_mₑ": {"in the ab plane": 12, "along c": "over 50"}, "electron_density_of_states_mass_mₑ": 12, "effective_density_of_conduction_states_at_300_K_per_cm3": 1.1e+21, "distance_to_the_next_conduction_band_of_its_spin_eV": 0.03, "hole_mass_mₑ": 15, "hole_masses_by_direction_mₑ": {"in the ab plane": 10, "along c": "over 50"}, "hole_density_of_states_mass_mₑ": 17, "effective_density_of_valence_states_at_300_K_per_cm3": 1.7e+21, "distance_to_the_next_valence_band_of_its_spin_eV": 2.28}, "ground_state": {"method": "r²SCAN+U+rVV10", "program": "dft", "energy_above_hull_meV_per_atom": 127, "magnetic_order": "antiferromagnetic"}, "notes_on_the_results": {"notes": ["Electrons: 11.9 mₑ in the ab plane and 1400 along c, with a harmonic mean of 17.8. Their density-of-states mass, with all bands and valleys, is 12.4 mₑ. At the edge's own wavevector, the next band of its spin lies 0.12 eV higher. Among the states within 0.1 eV of the edge, that vertical distance falls to about 0.03 eV.", "Holes: 10.2 mₑ in the ab plane and 2600 along c, with a harmonic mean of 15.2. Their density-of-states mass, with all bands and valleys, is 16.5 mₑ. At the edge's own wavevector, the next band of its spin lies 2.35 eV lower. Among the states within 0.1 eV of the edge, that vertical distance falls to about 2.28 eV.", "The gap of these bands, 0.24 eV, is well under HSE06's, 0.92, but HSE06 can overstate the gaps of such compounds, so either may be the nearer.", "The real crystal may be a metal, without these band edges.", "The magnetic cell is twice as large as the crystal's primitive cell. That folds the bands, so the next band can be the same one, brought from another wavevector."], "on_the_method": {"known_error": "We have no test on magnets or on bands as narrow as its electrons' and holes', whose masses depend strongly on the functional and the U, and whose real carriers often hop as small polarons."}}, "run_times": {"this_property": ["r²SCAN+U+rVV10 single point with band energies, 5 runs (18 atoms, 75 k-points, spin-polarised): from 14 s (bands at 2 k-points) to 4.0 min (bands at 320 k-points) on 16 vCPUs, summing to 8.5 min.", "BoltzTraP2, band interpolation and Boltzmann transport (18 atoms, 8 bands, 81 irreducible k-points): 6 s on 4 vCPUs (AMD EPYC).", "Together these used 2.3 vCPU-hours."]}}